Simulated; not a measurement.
{"formula": "Pb2CoPoO6", "space_group": "P-1", "property": "relaxed structure and formation energy", "method": {"name": "r²SCAN+U (U = 2.3 eV on Co)", "program": "dft", "known_error": "On oxides and halides with a U in our tests, it missed measured formation enthalpies by 0.03 eV per atom and volumes by 1% on average."}, "notes": ["DFT took every step of the relaxation. No distortion of lower symmetry was looked for, except any that an order of spins or orbitals brings, so the crystal may be unstable against one.", "The values with spin–orbit coupling rest on a further run, with no atom moved and the spins started along c. All the others leave it out. In our tests on four compounds of Pb, formation energies lay 0.12 eV per atom below measured enthalpies on average without the coupling, and 0.03 below with it.", "The hull is built from a list of measured and predicted phases of these elements, in the same method. Most of those were relaxed by a learned potential and then loosely by DFT, which in a few left the potential's cell as it was.", "The energies of the metals with a U, and of O₂, F₂ and Cl₂, each have a shift that is fitted to measured formation enthalpies.", "The density takes Po's mass number as 209.", "A label such as O1 counts that element's sites, in the structure's order.", "The crystal's structure is within 0.1 Å of space group C2/m.", "Nearly all the compounds of Po from which the hull is built are copies of like elements' compounds, so a missing competing phase is likelier than usual.", "Polonium has no stable isotope, so this crystal is radioactive.", "Its gap is called direct or indirect in the zone of the magnetic cell, which is twice as large as the crystal's primitive cell and folds its bands.", "In our tests on oxides, the gap in r²SCAN with a U missed measured ones by 0.5 eV on average, and was about as often too wide as too narrow.", "r²SCAN+U can choose the wrong magnetic order, or give one to a crystal that really has none.", "With a U, an order of the d orbitals can distort a crystal far more than it really does."], "caution": "Some of these results are doubtful; see the notes after them.", "structure": {"cell": {"a": 5.754, "b": 5.766, "c": 5.767, "alpha": 119.96, "beta": 118.75, "gamma": 91.01}, "sites": [["Pb", "2i", 0.2336, 0.7504, 0.4843], ["Co", "1a", 0, 0, 0], ["Po", "1e", 0.5, 0.5, 0], ["O", "2i", 0.2055, 0.7018, 0.9975], ["O", "2i", 0.2137, 0.2033, 0.5045], ["O", "2i", 0.3238, 0.2485, 0.0695]], "relaxed_in": "r²SCAN+U (U = 2.3 eV on Co)", "before_relaxation": {"source": "a guess, made by putting other elements into another crystal's structure, with its cell estimated from like compounds, by learned potentials and a fit to DFT's volumes", "space_group": "R-3", "cell": {"a": 5.929, "c": 13.454}, "sites": [["Pb", "6c", 0, 0, 0.2518], ["Co", "3a", 0, 0, 0], ["Po", "3b", 0, 0, 0.5], ["O", "18f", 0.0172, 0.4631, 0.2484]]}}, "values": {"formation_energy_eV_per_atom": -1.104, "energy_above_hull_meV_per_atom": 141, "band_gap_eV": 0.65, "gap_is_direct": false, "least_direct_gap_eV": 0.78, "density_g_per_cm3": 9.45, "volume_Å3_per_atom": 13.67, "magnetic_order": "antiferromagnetic", "kind_of_order_is_decided_in_this_method": true, "net_moment_μB_per_formula_unit": 0.0, "formation_energy_with_spin_orbit_eV_per_atom": -0.966, "band_gap_with_spin_orbit_eV": 0.67, "dimensions_of_bonding": 3, "is_polar": false, "nearest_neighbours_Å": {"Po–O": 2.05, "Co–O": 2.07, "Pb–O": 2.56}, "neighbours": {"Pb": "7 O at 2.56 to 2.95 Å [4 more O at 3.15 to 3.22 Å]", "Co": "6 O (2 at 2.07, 2 at 2.10 and 2 at 2.11 Å) [CoO₆ octahedron, angles 87 to 93°]", "Po": "6 O (2 at 2.05 and 4 at 2.07 Å) [PoO₆ octahedron]", "O1": "1 Po at 2.07 Å, 1 Co at 2.10 Å (Po–O–Co 160°) and 2 Pb at 2.58 and 2.60 Å", "O2": "1 Po at 2.07 Å, 1 Co at 2.11 Å (Po–O–Co 160°) and 2 Pb at 2.56 and 2.62 Å", "O3": "1 Po at 2.05 Å, 1 Co at 2.07 Å (Po–O–Co 156°) and 3 Pb (1 at 2.61, 1 at 2.91 and 1 at 2.95 Å)"}, "shortest_distances_of_other_pairs_Å": {"Pb–Po": 3.48, "Pb–Co": 3.49, "Pb–Pb": 3.97}, "lowest_mixture_of_other_formulas": [{"formula": "Pb3O4", "space_group": "P4_2/mbc", "share_of_atoms": 0.467, "formation_energy_eV_per_atom": -1.251, "structure_is_from": "the Materials Project"}, {"formula": "PoO2", "space_group": "Pbca", "share_of_atoms": 0.3, "formation_energy_eV_per_atom": -1.189, "structure_is_by_analogy": true}, {"formula": "Co3O4", "space_group": "Fd-3m", "share_of_atoms": 0.233, "formation_energy_eV_per_atom": -1.309, "structure_is_from": "the Materials Project"}], "energy_above_that_mixture_meV_per_atom": 141}, "notes_on_the_results": {"notes": ["The crystal's relaxation began in space group R-3 with 10 atoms in the primitive cell, and didn't keep that symmetry.", "Through its 7 O, Pb shares edges with 4 Pb, 3 Co and 3 Po, and corners with 2 Pb, 1 Co and 1 Po. Through its 6 O, Co shares edges with 6 Pb, and corners with 2 Pb and 6 Po. Through its 6 O, Po shares edges with 6 Pb, and corners with 2 Pb and 6 Co.", "The formation energy is relative to fcc Pb, Co's fitted energy, simple cubic Po and O₂'s fitted energy.", "The PoO₂ in the mixture lies 73 meV per atom below a measured form, which is in space group Fm-3m (COD 1534201).", "Another structure of this formula, one built by analogy with a form of Pb₂CoTeO₆, in space group R-3, lies 3 meV per atom above the crystal, which counts as a tie, and has nearly the same volume.", "Occupations of the d shells' natural orbitals, out of 1 for each spin, with U = 2.3 eV on Co: Co, majority 1.00 × 3, 0.97, 0.96 and minority 0.99, 0.97, 0.12, 0.11, 0.05.", "The electrons with a U may settle in several states, and this is the lowest that a search found in this cell. The orbitals with a U have less symmetry than the starting structure, and the atoms were free to follow.", "Spin–orbit coupling changes the gap by at most a third, and on average narrows the direct gaps by under a third of the least one, so the bands are taken not to be inverted by it."]}, "run_times": {"relaxation_and_ground_state": ["r²SCAN+U single point, 18 runs: from 23 s (10 atoms, 108 k-points, light settings) to 4.9 min (10 atoms, 4×4×4 k-mesh, spin-polarised) on 4 vCPUs (Intel Xeon), summing to 37 min.", "r²SCAN+U single point, 15 runs (spin-polarised): from 9 s (10 atoms, 120 k-points, light settings) to 3.7 min (20 atoms, 168 k-points) on 16 vCPUs, summing to 16 min.", "r²SCAN+U search for the lowest filling of the orbitals, 4 runs (spin-polarised, light settings): from 33 s (20 atoms, 8 k-points) to 2.1 min (10 atoms, 3×3×3 k-mesh) on 4 vCPUs (Intel Xeon), summing to 5.4 min.", "r²SCAN+U relaxation, with its SCF unconverged (10 atoms, 4×4×4 k-mesh, spin-polarised, 2 steps): 5.2 min on 4 vCPUs (Intel Xeon).", "r²SCAN+U relaxation, with its SCF unconverged, 2 runs (10 atoms, 7×7×7 k-mesh, spin-polarised, 3 steps): 8.2 to 9.3 min each on 16 vCPUs (Intel Xeon).", "r²SCAN+U relaxation, stopped by an error (10 atoms, 4×4×4 k-mesh, spin-polarised, 30 steps): 9.9 min on 16 vCPUs (AMD EPYC).", "r²SCAN+U relaxation, stopped by an error (10 atoms, 7×7×7 k-mesh, spin-polarised, 31 steps): 75 min on 32 vCPUs (Intel Xeon).", "r²SCAN+U relaxation, 11 runs: from 60 s (10 atoms, 7×7×7 k-mesh, 8 steps) to 12 min (10 atoms, 5×5×5 k-mesh, spin-polarised, 26 steps) on 16 vCPUs (Intel Xeon), summing to 64 min.", "r²SCAN+U relaxation (10 atoms, 7×7×7 k-mesh, spin-polarised, 16 steps): 32 min on 32 vCPUs (Intel Xeon).", "r²SCAN+U single point with band energies, 3 runs (20 atoms, spin-polarised): from 55 s (48 k-points, bands at 14 k-points) to 2.9 min (150 k-points, bands at 232 k-points) on 16 vCPUs (Intel Xeon), summing to 5.7 min.", "r²SCAN+U+SOC single point with band energies, 2 runs (20 atoms, 48 k-points): 6.4 min (bands at 14 k-points) and 15 min (with a search for the band edges over many further k-points) on 16 vCPUs.", "Together these used 96 vCPU-hours."]}}